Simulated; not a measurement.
{"formula": "Sb3O7", "space_group": "Imma", "property": "Mössbauer parameters", "of": {"nucleus": "121Sb"}, "method": {"name": "r²SCAN", "program": "dft", "known_error": "These runs use's own PAW data, which differ from the ground state's."}, "notes": ["The parameters are for atoms at rest. Velocities are for the γ ray of 37.13 keV. The coupling is eQVzz, for the ground level's tabulated quadrupole moment Q of −543 mb (Stone, IAEA, INDC(NDS)-0833, 2021). A site's number counts its element's sites in the structure's order.", "Spin–orbit coupling is left out, which can move the gradients at and beside Sb. In our tests it moved some heavy elements' by next to nothing, and Bi's in Bi₂Se₃ by over half."], "caution": "The crystal's structure or ground state is in some doubt; see the notes after the results.", "structure": {"cell": {"a": 7.179, "b": 7.251, "c": 10.469}, "sites": [["Sb", "4a", 0, 0, 0], ["Sb", "4b", 0, 0, 0.5], ["Sb", "4c", 0.25, 0.25, 0.25], ["O", "4e", 0, 0.25, 0.187], ["O", "4e", 0, 0.25, 0.5645], ["O", "4e", 0, 0.25, 0.9275], ["O", "16j", 0.2164, 0.0567, 0.3826]], "relaxed_in": "r²SCAN", "starting_structure": "a calculated one from the Materials Project"}, "values": {"sites": {"Sb1": {"isomer_shift_mm_per_s": -3.86, "quadrupole_coupling_mm_per_s": 16.27, "Vzz_1e21_V_per_m2": -37.1, "asymmetry": 0.35, "Vzz_axis": "towards a neighbouring O"}, "Sb2": {"isomer_shift_mm_per_s": 8.19, "quadrupole_coupling_mm_per_s": 6.56, "Vzz_1e21_V_per_m2": -15.0, "asymmetry": 0.54, "Vzz_axis": "towards a neighbouring O"}, "Sb3": {"isomer_shift_mm_per_s": 8.7, "quadrupole_coupling_mm_per_s": 2.04, "Vzz_1e21_V_per_m2": -4.66, "asymmetry": 0.62, "Vzz_axis": "at 36° to its shortest bond (to O)"}}, "mean_isomer_shift_mm_per_s": 4.34}, "ground_state": {"method": "r²SCAN", "program": "dft", "energy_above_hull_meV_per_atom": 126, "magnetic_order": "none"}, "notes_on_the_results": {"notes": ["By Löwdin's projections in the DFT code, Sb1's valence shell holds 1.53 s and 1.60 p electrons, of which the p orbital along the axis of Vzz holds 0.55 electrons, and the two across it 0.53 each on average; Sb2's valence shell holds 0.99 s and 1.74 p electrons, of which the p orbital along the axis of Vzz holds 0.59 electrons, and the two across it 0.58 each on average; Sb3's valence shell holds 0.96 s and 1.75 p electrons, of which the p orbital along the axis of Vzz holds 0.58 electrons, and the two across it 0.59 each on average. These counts move charge from anions to cations, so they compare only between sites with like neighbours, and to about 0.03 electron. In our tests an imbalance of under 0.2 electron followed the gradient poorly. In a few test crystals an s electron was worth about −19 mm/s of shift, and a p electron +1.", "The isomer shift is against InSb, from the density at the nucleus by a straight line that is fitted to the measured shifts of 16 sites. How well it ranks similar crystals hasn't been tested.", "The remaining notes are on the crystal's structure and ground state.", "Learned potentials relaxed some other structures of this formula and put them higher, and DFT didn't calculate them, so one may still be lower.", "The ground state's bands, in r²SCAN, touch or overlap only slightly, and that functional can close a real gap."]}, "run_times": {"this_property": ["r²SCAN single point with electric field gradients (20 atoms, 9×9×9 k-mesh): 4.5 min on 4 vCPUs (Intel Xeon).", "r²SCAN single point with electric field gradients on a coarser k-mesh as a check (20 atoms, 7×7×7 k-mesh): 58 s on 4 vCPUs (Intel Xeon).", "r²SCAN single point (20 atoms, 7×7×7 k-mesh): 18 s on 16 vCPUs (AMD EPYC).", "Together these used 27 vCPU-minutes."]}}